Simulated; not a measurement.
{"formula": "AsPO5", "space_group": "C2/c", "property": "effective masses", "method": {"name": "r²SCAN without spin–orbit coupling or phonons, as the bare bands' conductivity masses, averaged over each edge's carriers at 300 K", "program": "The DFT code and BoltzTraP2 26.3.1", "known_error": "We have no test on bands as narrow as its holes', whose masses depend strongly on the functional, and whose real carriers often hop as small polarons, while in our tests the electrons' masses of 12 semiconductors were 8% off HSE06's."}, "notes": ["A carrier's mass is the harmonic mean over directions.", "The distance to the next band is the least at one k-point, among the states within 0.1 eV of the edge.", "The remaining notes are on the crystal's structure and ground state.", "The gap in r²SCAN is typically 20 to 30% too narrow, by our tests."], "values": {"electron_mass_mₑ": 0.82, "electron_masses_by_direction_mₑ": {"at 17° from c": 0.66, "along b": 0.89, "at 17° from the normal to the bc plane": 0.98}, "electron_density_of_states_mass_mₑ": 0.8, "effective_density_of_conduction_states_at_300_K_per_cm3": 1.8e+19, "conduction_bottom_at": "Γ", "distance_to_the_next_conduction_band_eV": 2.18, "hole_mass_mₑ": 3.8, "hole_masses_by_direction_mₑ": {"at 9° from [101]": 2.2, "at 8° from [10−1]": 5.0, "along b": 7.2}, "hole_density_of_states_mass_mₑ": 4.7, "effective_density_of_valence_states_at_300_K_per_cm3": 2.6e+20, "valence_top_at": "Γ", "distance_to_the_next_valence_band_eV": 0.12}, "structure": {"cell": {"a": 6.379, "b": 7.843, "c": 6.536, "beta": 114.58}, "sites": [["As", "4a", 0, 0, 0], ["P", "4e", 0, 0.3256, 0.25], ["O", "4e", 0, 0.9145, 0.25], ["O", "8f", 0.1001, 0.2118, 0.1201], ["O", "8f", 0.1912, 0.439, 0.4137]], "relaxed_in": "r²SCAN", "starting_structure": "a calculated one from the Alexandria database"}, "ground_state": {"method": "r²SCAN", "program": "dft", "energy_above_hull_meV_per_atom": 14, "magnetic_order": "none"}, "notes_on_the_results": {"notes": ["The remaining notes are on the crystal's structure and ground state.", "The crystal lies 14 meV per atom above another structure of this formula, a measured one (COD 9012344) in space group P2_12_12_1."]}, "run_times": {"this_property": ["r²SCAN single point with band energies, 5 runs (14 atoms, 84 k-points): from 8 s (bands at 114 k-points) to 14 s (bands at 320 k-points) on 16 vCPUs (AMD EPYC), summing to 54 s.", "BoltzTraP2, band interpolation and Boltzmann transport (14 atoms, 5 bands, 603 irreducible k-points): 9 s on 4 vCPUs (AMD EPYC).", "Together these used 15 vCPU-minutes."]}}